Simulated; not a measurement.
{"material": "Hf0.75Zr0.25O2 with Ga on 6.25% of the cation sites and compensating vacancies on 1.56% of the O sites, stress-free", "series": ["Fluorite oxides with 2 Ga on cation sites and 1 anion vacancy, in a cell of 32 formula units, stress-free: the host changes", "Hf0.75Zr0.25O2 with 2 X on cation sites and 1 anion vacancy, in a cell of 32 formula units, stress-free: the element X changes", "Hf0.75Zr0.25O2 with 2n Ga on cation sites and n anion vacancies, in a cell of 32 formula units, stress-free: the number n changes"], "method": "Plane-wave PAW DFT in our DFT code, with static nuclei, in a neutral periodic cell of 32 formula units, Hf23Zr7Ga2O63. Structures were searched with the learned potential PET-MAD, which also proposed the steps, and relaxed on r²SCAN+rVV10's forces at the k-point (¼, ¼, ¼). Values in r²SCAN, PBEsol and LDA are each relaxed again in that functional, on its own lattice, and HSE06's are single points on the r²SCAN+rVV10 structures. Energies, gaps and charges are taken on four k-points that include Γ, after a search for lower electronic states, which also tries spin in the main method, and in the others if the gap is narrow. A gap is between the last filled and the first empty level there, a defect's included. The smooth cutoff is centred at 570 eV, or 510 eV in HSE06. The cell's edges are free and its angles held. The polar phase's long axis is a, its polar and spacer layers alternate along b, and its polar axis is c. Space groups are those of the pure oxides. The starting state was tested for a plateau by relaxing its atoms further, towards 0.001 eV/Å, and then its cell if they moved, and any fall of over 0.5 meV per formula unit was kept. The reversed states and any minimum on a route weren't tested so. The cations are in one fixed quasi-random arrangement. Coordinations are Hoppe's effective ones, with their weighted bond lengths. The dopants' and vacancies' sites aren't searched again in the reversed state, so it can differ in energy. Uniform reversal is a climbing elastic band on which the rows of anions along c are held in step, as is the ions' net shift along a and b. The atoms are otherwise free. A barrier is its top over the starting state. That top wasn't tested for a second unstable direction, so a lower way may lie beside it. The polarisation is half the charge that a reversal moves along c, by Berry phases. Those phases, and the images' and the reversed state's energies, are at (¼, ¼, ¼). The steepest slope is the field along c at which the band's own path would run downhill throughout. Nothing is relaxed in a field, so it only estimates the intrinsic coercive field. Real films switch by nuclei and moving walls, at lower fields. The free path holds no atoms, and its barrier depends on the cell's size. It was searched with PET-MAD, on which its way between the saddles rests. The other methods have only the saddle that is highest in the main one.", "known_errors": ["The checks against measurements give mean differences, for r²SCAN+rVV10 unless another method is named. Our marks were set beforehand. A value's is in brackets, and changes between compositions or stresses have to be within 50% of their size, with 80% going the right way.", "The polarisation by the tetragonal route, against spontaneous ones inferred from Y-doped HfO2 films: 12% off on 3 values (mark 20%). This met our marks.", "That polarisation, against √3 times the remanent one of (111) HfO2 films with Ce, Y or Zr: 2.1 times as large on 5 values (mark 20%); the changes are 46% off; 2 of 2 go the right way. This missed our marks. A remanent value counts only the part of a film that is polar and switches.", "The steepest slope of a uniform reversal's energy against its polarisation, on the route where it's least, against the coercive fields along c of (111) HfO2 films with Ce, Y or Zr: 7.7 times as large on 5 values (mark 50%). This missed our marks. Films switch by nuclei and moving walls.", "Barriers have no measured values. Other dopants weren't checked, nor the effects of vacancies or strain.", "VASP's r²SCAN+rVV10 differs by 4% on 22 barriers (of 74 meV per formula unit on average).", "In undoped crystals, on 24 barriers (of 106 meV per formula unit on average), the differences from the RPA are 5% for r²SCAN+rVV10, 7% for r²SCAN, 5% for PBEsol, 9% for LDA and 12% for HSE06.", "The free path is searched twice, the second time harder, and the lower sound one is kept. ", "Our DFT code warns that the Berry phases' mesh is coarse, but 2×2×4 k-points changed 15 polarisations by 0.3% at most.", "Another quasi-random arrangement of the dopants changed 48 uniform barriers by 11% on average, and 37 meV per formula unit at most."], "doubts": ["Some of these results are doubtful; see the notes after them."], "starting_state": {"r²SCAN+rVV10": {"a_b_c_A": [5.236, 5.015, 5.05], "volume_per_cation_site_A3": 33.15, "by_element": {"Ga": {"coordination": 5.0, "bond_A": 1.966, "bader_charge_e": 2.01}, "Hf": {"coordination": 6.6, "bond_A": 2.126, "bader_charge_e": 2.73}, "Zr": {"coordination": 6.6, "bond_A": 2.134, "bader_charge_e": 2.68}, "O": {"coordination": 3.3, "bond_A": 2.118, "bader_charge_e": -1.36}}, "mean_anion_shifts_from_fluorite_A": {"tetragonal_along_a": 0.352, "polar_along_c": 0.251, "antipolar_along_c": 0.255}}, "gap_eV": {"r²SCAN+rVV10": 4.07, "HSE06": 5.2}}, "uniform_reversal": {"by the tetragonal structure": {"motion": "The threefold oxygens go back through their fluorite sites, and the same layers end polar.", "barrier_meV_per_formula_unit": {"r²SCAN+rVV10": 51.6, "r²SCAN": 47.8, "PBEsol": 48.5, "LDA": 51.2, "HSE06": 46.6}, "polarisation_uC_per_cm2": {"r²SCAN+rVV10": 45.6, "r²SCAN": 43.1, "PBEsol": 46.3, "LDA": 48.8}, "steepest_slope_as_a_field_there_and_back_MV_per_cm": {"r²SCAN+rVV10": [10.0, 7.2], "r²SCAN": [9.4, 6.6], "PBEsol": [9.8, 7.2], "LDA": [9.7, 7.0]}, "reversed_state's_energy_meV_per_formula_unit": {"r²SCAN+rVV10": 34.7, "r²SCAN": 32.9, "PBEsol": 32.1, "LDA": 35.6}, "r²SCAN+rVV10": {"tetragonal_minimum": "a distorted one, in which only 57% of the Hf and Zr that could have eight bonds keep them", "anions'_mean_travel_against_the_cations_A": 0.491, "effective_charge_of_an_anion_over_that_travel_e": -1.95, "images": {"charge_switched_uC_per_cm2": [0.0, 6.7, 14.0, 21.0, 27.6, 39.9, 51.0, 57.3, 65.0, 73.2, 78.7, 84.8, 91.1], "energy_meV_per_formula_unit": [0.0, 7.3, 22.1, 33.7, 37.3, 30.1, 23.6, 30.7, 44.7, 51.8, 48.8, 40.0, 34.7], "largest_force_left_eV_per_A": 0.04}}, "top": {"r²SCAN+rVV10": {"a_b_c_A": [5.234, 5.047, 5.056], "volume_per_cation_site_A3": 33.38, "by_element": {"Ga": {"coordination": 4.4, "bond_A": 1.934, "bader_charge_e": 2.01}, "Hf": {"coordination": 6.2, "bond_A": 2.113, "bader_charge_e": 2.73}, "Zr": {"coordination": 6.2, "bond_A": 2.121, "bader_charge_e": 2.69}, "O": {"coordination": 3.1, "bond_A": 2.104, "bader_charge_e": -1.36}}, "mean_anion_shifts_from_fluorite_A": {"tetragonal_along_a": 0.332, "polar_along_c": -0.138, "antipolar_along_c": -0.131}}, "gap_eV": {"r²SCAN+rVV10": 4.17, "HSE06": 5.31}}}, "with the layers changing roles": {"motion": "The spacer layers turn polar as the polar ones turn into spacers. Halfway is the Pbcn structure, or the tetragonal one where the antipolar shift vanishes.", "barrier_meV_per_formula_unit": {"r²SCAN+rVV10": 80.7, "r²SCAN": 58.2, "HSE06": 49.4}, "HSE06_along_the_band": {"about": "The r²SCAN+rVV10 top is image 5, where the start is 0. HSE06 was run on each inner image whose r²SCAN+rVV10 energy over the start is positive and exceeds 80% of HSE06's at that top, and its highest counts as its top. Its own path wasn't relaxed.", "energy_by_image_meV_per_formula_unit": {"2": 24.6, "3": 39.5, "4": 40.0, "5": 29.6, "6": 33.7, "7": 35.7, "8": 35.8, "9": 49.4, "10": 39.4, "11": 23.0}}, "another_way": "In r²SCAN+rVV10 this band keeps an antipolar shift halfway, as the Pbcn structure does. A second band to the same state, begun by the tetragonal structure, has a barrier of 49.4 meV per formula unit. So this route's other values aren't for the lowest way to that state. It's also under the other routes' barriers to reversal.", "polarisation_uC_per_cm2": {"r²SCAN+rVV10": 45.8, "r²SCAN": 43.5, "PBEsol": 46.5, "LDA": 49.0}, "steepest_slope_as_a_field_there_and_back_MV_per_cm": {"r²SCAN+rVV10": [15.1, 11.1], "r²SCAN": [11.5, 8.9]}, "reversed_state's_energy_meV_per_formula_unit": {"r²SCAN+rVV10": 20.3, "r²SCAN": 19.5, "PBEsol": 20.2, "LDA": 22.7}, "no_field": "In PBEsol and LDA the band takes another way, or is too irregular for one.", "antipolar_shift_near_halfway_A": {"r²SCAN+rVV10": 0.35, "r²SCAN": 0.38, "PBEsol": 0.04, "LDA": 0.04}, "r²SCAN+rVV10": {"anions'_mean_travel_against_the_cations_A": 0.495, "effective_charge_of_an_anion_over_that_travel_e": -1.95, "images": {"charge_switched_uC_per_cm2": [0.0, 10.2, 20.6, 29.9, 38.0, 45.4, 45.5, 43.9, 43.9, 58.7, 69.9, 81.6, 91.6], "energy_meV_per_formula_unit": [0.0, 11.9, 41.5, 67.7, 79.4, 80.8, 80.7, 80.6, 80.6, 76.2, 56.1, 30.7, 20.3], "largest_force_left_eV_per_A": 0.06}}, "top": {"r²SCAN+rVV10": {"a_b_c_A": [5.595, 4.946, 5.15], "volume_per_cation_site_A3": 35.63, "by_element": {"Ga": {"coordination": 5.1, "bond_A": 1.957, "bader_charge_e": 2.02}, "Hf": {"coordination": 5.8, "bond_A": 2.079, "bader_charge_e": 2.73}, "Zr": {"coordination": 5.6, "bond_A": 2.088, "bader_charge_e": 2.69}, "O": {"coordination": 2.9, "bond_A": 2.074, "bader_charge_e": -1.36}}, "mean_anion_shifts_from_fluorite_A": {"tetragonal_along_a": 0.531, "polar_along_c": 0.008, "antipolar_along_c": 0.348}}, "gap_eV": {"r²SCAN+rVV10": 3.94, "HSE06": 5.08}}}, "across the cation planes": {"motion": "The threefold oxygens go on through a plane of cations, by the Pbcm structure. That moves charge the opposite way to the other two routes.", "barrier_meV_per_formula_unit": {"r²SCAN+rVV10": 145.8, "r²SCAN": 159.5, "PBEsol": 146.5, "LDA": 141.7, "HSE06": 176.4}, "polarisation_uC_per_cm2": {"r²SCAN+rVV10": 71.0, "r²SCAN": 72.4, "PBEsol": 70.4, "LDA": 70.1}, "steepest_slope_as_a_field_there_and_back_MV_per_cm": {"r²SCAN+rVV10": [16.7, 15.6], "r²SCAN": [17.4, 16.3], "PBEsol": [16.8, 15.9], "LDA": [17.4, 16.7]}, "reversed_state's_energy_meV_per_formula_unit": {"r²SCAN+rVV10": 5.4, "r²SCAN": 5.3, "PBEsol": 5.0, "LDA": 5.2}, "r²SCAN+rVV10": {"anions'_mean_travel_against_the_cations_A": 0.737, "effective_charge_of_an_anion_over_that_travel_e": -2.03, "images": {"charge_switched_uC_per_cm2": [0.0, 7.6, 18.6, 33.4, 52.2, 73.6, 91.9, 108.6, 123.1, 134.2, 142.0], "energy_meV_per_formula_unit": [0.0, 9.2, 43.6, 86.7, 126.6, 145.7, 130.0, 91.7, 48.0, 15.1, 5.4], "largest_force_left_eV_per_A": 0.03}}, "top": {"r²SCAN+rVV10": {"a_b_c_A": [5.243, 4.954, 4.979], "volume_per_cation_site_A3": 32.33, "by_element": {"Ga": {"coordination": 5.1, "bond_A": 1.977, "bader_charge_e": 1.99}, "Hf": {"coordination": 6.2, "bond_A": 2.115, "bader_charge_e": 2.72}, "Zr": {"coordination": 6.2, "bond_A": 2.127, "bader_charge_e": 2.67}, "O": {"coordination": 3.1, "bond_A": 2.096, "bader_charge_e": -1.35}}, "mean_anion_shifts_from_fluorite_A": {"tetragonal_along_a": 0.365, "polar_along_c": 0.624, "antipolar_along_c": 0.624}}, "gap_eV": {"r²SCAN+rVV10": 3.81, "HSE06": 4.9}}}}, "easiest_uniform_route": {"r²SCAN+rVV10": "with the layers changing roles", "note": "r²SCAN+rVV10 counts the second band with the layers changing roles. The other methods have only the first bands."}, "lowest_free_path_found": {"search": "PET-MAD relaxed 14 paths, towards 3 reversed states. The one that was kept, by its r²SCAN+rVV10 top, began as the route with the layers changing roles, taken as a moving front. It has 1 high summit in PET-MAD, of which r²SCAN+rVV10 refined 1. No path began from the second, lower band with the layers changing roles, which might have led to a lower one.", "barrier_meV_per_formula_unit": {"r²SCAN+rVV10": 30.5, "r²SCAN": 30.3, "PBEsol": 29.3, "LDA": 25.3, "HSE06": 28.6}, "r²SCAN+rVV10": {"barrier_eV_per_cell": 0.98, "barrier_over_the_lowest_uniform_one": 0.62, "rows_of_oxygen_at_the_top": {"under a fifth of the way": 8, "on their way": 6, "over four fifths of the way": 2}}, "top": {"r²SCAN+rVV10": {"a_b_c_A": [5.197, 5.042, 5.055], "volume_per_cation_site_A3": 33.12, "by_element": {"Ga": {"coordination": 4.1, "bond_A": 1.89, "bader_charge_e": 2.0}, "Hf": {"coordination": 6.3, "bond_A": 2.123, "bader_charge_e": 2.73}, "Zr": {"coordination": 6.3, "bond_A": 2.134, "bader_charge_e": 2.69}, "O": {"coordination": 3.1, "bond_A": 2.11, "bader_charge_e": -1.36}}, "mean_anion_shifts_from_fluorite_A": {"tetragonal_along_a": 0.3, "polar_along_c": 0.091, "antipolar_along_c": 0.074}}, "gap_eV": {"r²SCAN+rVV10": 4.29, "HSE06": 5.44}}}, "changes": {"from": "Hf0.75Zr0.25O2, stress-free", "the barrier to uniform reversal by the tetragonal structure, in meV per formula unit": {"r²SCAN+rVV10": -21.8, "r²SCAN": -24.7, "PBEsol": -20.6, "LDA": -16.1, "HSE06": -23.1, "methods_agree_on_the_sign": "yes"}, "the barrier to uniform reversal with the layers changing roles, in meV per formula unit": {"r²SCAN+rVV10": -13.9, "r²SCAN": -8.7, "HSE06": -3.5, "methods_agree_on_the_sign": "yes among these, but there is no value in PBEsol and LDA"}, "the barrier to uniform reversal across the cation planes, in meV per formula unit": {"r²SCAN+rVV10": -12.0, "r²SCAN": -12.1, "PBEsol": -14.8, "LDA": -15.4, "HSE06": -14.3, "methods_agree_on_the_sign": "yes"}, "the barrier on the lowest free path found, in meV per formula unit": {"methods_agree_on_the_sign": "yes", "note": "The two paths lead to different reversed states, by different routes, which the methods can rank differently."}, "the polarisation that reverses by the tetragonal structure, in μC/cm²": {"r²SCAN+rVV10": -8.2, "r²SCAN": -9.0, "PBEsol": -8.1, "LDA": -7.9, "methods_agree_on_the_sign": "yes"}, "the polarisation that reverses across the cation planes, in μC/cm²": {"r²SCAN+rVV10": 3.2, "r²SCAN": 3.5, "PBEsol": 3.1, "LDA": 3.0, "methods_agree_on_the_sign": "yes"}}, "r²SCAN+rVV10_structure_at_the_top_by_the_tetragonal_structure": {"cell_A": [[10.467, 0.0, 0.0], [0.0, 10.094, 0.0], [0.0, 0.0, 10.111]], "fractional_positions": {"Ga": "0.9971 0.9974 0.0225; 0.2668 0.4996 0.2777", "Hf": "0.0041 0.0021 0.5267; 0.0157 0.2382 0.7771; 0.9869 0.4984 0.5157; 0.0004 0.7519 0.2703; 0.2686 0.0184 0.7666; 0.2452 0.2504 0.0345; 0.2374 0.2661 0.5115; 0.2608 0.5030 0.7779; 0.2362 0.7404 0.5273; 0.4855 0.0052 0.0315; 0.5136 0.2462 0.2810; 0.5154 0.2449 0.7823; 0.4916 0.5051 0.0271; 0.4870 0.5025 0.5255; 0.5082 0.7495 0.2762; 0.5017 0.7470 0.7789; 0.7630 0.9999 0.2758; 0.7664 0.0031 0.7785; 0.7409 0.2348 0.0245; 0.7390 0.2391 0.5239; 0.7567 0.5003 0.7690; 0.7415 0.7475 0.0246; 0.7381 0.7424 0.5268", "Zr": "0.0039 0.2445 0.2633; 0.9894 0.5024 0.0179; 0.9914 0.7424 0.7685; 0.2596 0.0102 0.2845; 0.2463 0.7350 0.0499; 0.4937 0.9993 0.5297; 0.7565 0.5022 0.2689", "O": "0.1542 0.1282 0.1618; 0.1029 0.1315 0.4046; 0.1543 0.1299 0.6493; 0.1111 0.0914 0.9017; 0.0803 0.3534 0.1075; 0.1586 0.3835 0.3705; 0.0796 0.3588 0.6188; 0.1692 0.3527 0.8707; 0.1523 0.6173 0.1808; 0.0805 0.6506 0.4281; 0.1419 0.6204 0.6662; 0.1032 0.6482 0.9167; 0.0883 0.8603 0.1081; 0.1600 0.8735 0.3854; 0.0981 0.8752 0.6552; 0.3982 0.1384 0.1561; 0.3560 0.1315 0.4133; 0.4030 0.1261 0.6643; 0.3609 0.1378 0.9077; 0.3311 0.4034 0.1291; 0.4096 0.3789 0.3833; 0.3323 0.3953 0.6276; 0.4195 0.3915 0.8752; 0.4016 0.6427 0.1459; 0.3419 0.6246 0.3985; 0.3923 0.6357 0.6491; 0.3515 0.6324 0.9031; 0.3362 0.8960 0.1322; 0.4144 0.8869 0.3787; 0.3369 0.8901 0.6259; 0.3936 0.8862 0.8815; 0.6464 0.1086 0.1499; 0.6062 0.1116 0.3999; 0.6513 0.1068 0.6497; 0.6086 0.1068 0.9011; 0.5820 0.3513 0.1182; 0.6680 0.3526 0.3677; 0.5772 0.3464 0.6168; 0.6737 0.3493 0.8669; 0.6467 0.6087 0.1321; 0.5958 0.6076 0.3851; 0.6414 0.6034 0.6337; 0.5994 0.6072 0.8830; 0.5844 0.8558 0.1217; 0.6644 0.8577 0.3775; 0.5852 0.8495 0.6266; 0.6634 0.8559 0.8717; 0.9013 0.1162 0.1323; 0.8537 0.1449 0.3847; 0.9017 0.1316 0.6396; 0.8569 0.1507 0.8821; 0.8351 0.3832 0.1134; 0.9175 0.4021 0.3566; 0.8261 0.3942 0.6073; 0.9269 0.4060 0.8508; 0.8982 0.6263 0.1460; 0.8435 0.6411 0.3900; 0.8883 0.6292 0.6441; 0.8483 0.6359 0.8938; 0.8375 0.8693 0.1423; 0.9180 0.9011 0.3781; 0.8443 0.8803 0.6312; 0.9204 0.8969 0.8834"}}, "notes_on_the_results": {"doubts": ["In PBEsol the band with the layers changing roles settled on another way than in r²SCAN+rVV10, so its top (47.8 meV per formula unit) isn't counted as this route's barrier.", "In LDA the band with the layers changing roles settled on another way than in r²SCAN+rVV10, so its top (48.1 meV per formula unit) isn't counted as this route's barrier.", "In r²SCAN+rVV10 the band with the layers changing roles turns sharply at its highest image, which thus wasn't climbing when the band ended. So that barrier is only that image's height, and may be no saddle's.", "The free path's top lies at 1.75 eV a cell in PET-MAD and 0.98 in r²SCAN+rVV10, where an atom has moved 0.53 Å from the path. So the search is a poor guide here, and it wasn't tested that this saddle still joins the two states."]}, "run_times": ["tighter r²SCAN+rVV10 relaxations of the phases in our DFT code, 15 runs (95 atoms): 61 to 366 s each on 8 vCPUs (AMD EPYC 9755).", "one route's r²SCAN+rVV10 relaxations and elastic bands in our DFT code, with starts and steps from PET-MAD, 5 runs (95 atoms): 700 to 1,345 s each on 8 vCPUs (AMD EPYC 9755).", "a search for paths with PET-MAD, and its r²SCAN+rVV10 saddles in our DFT code, 2 runs (95 atoms): 1,313 to 1,830 s each on 16 vCPUs (AMD EPYC 9755, Intel Xeon Platinum 8488C).", "r²SCAN+rVV10 single points in our DFT code, with a search for lower electronic states and Bader charges (95 atoms): 2,359 s on 8 vCPUs (AMD EPYC 9755).", "the phases, bands and saddle relaxed again in r²SCAN, in our DFT code, with steps from PET-MAD (95 atoms): 2,307 s on 8 vCPUs (AMD EPYC 9755).", "tighter r²SCAN relaxations of the phases in our DFT code (95 atoms): 573 s on 8 vCPUs (AMD EPYC 9755).", "r²SCAN single points in our DFT code, with a search for lower electronic states (95 atoms): 952 s on 8 vCPUs (AMD EPYC 9755).", "the phases, bands and saddle relaxed again in PBEsol, in our DFT code, with steps from PET-MAD (95 atoms): 2,144 s on 8 vCPUs (AMD EPYC 9755).", "tighter PBEsol relaxations of the phases in our DFT code (95 atoms): 382 s on 8 vCPUs (Intel Xeon 6975P-C).", "PBEsol single points in our DFT code, with a search for lower electronic states (95 atoms): 281 s on 8 vCPUs (AMD EPYC 9755).", "the phases, bands and saddle relaxed again in LDA, in our DFT code, with steps from PET-MAD (95 atoms): 3,635 s on 8 vCPUs (AMD EPYC 9755).", "tighter LDA relaxations of the phases in our DFT code (95 atoms): 155 s on 8 vCPUs (AMD EPYC 9755).", "LDA single points in our DFT code, with a search for lower electronic states (95 atoms): 208 s on 8 vCPUs (AMD EPYC 9755).", "HSE06 single points in our DFT code, with a search for lower electronic states, 2 runs (95 atoms): 84 to 87 s each on one H100.", "r²SCAN+rVV10 single points in our DFT code, with a search for lower electronic states and Berry phases (95 atoms): 2,444 s on 8 vCPUs (AMD EPYC 9755).", "r²SCAN single points in our DFT code, with a search for lower electronic states and Berry phases (95 atoms): 2,479 s on 8 vCPUs (AMD EPYC 9755).", "PBEsol single points in our DFT code, with a search for lower electronic states and Berry phases (95 atoms): 739 s on 8 vCPUs (AMD EPYC 9755).", "LDA single points in our DFT code, with a search for lower electronic states and Berry phases (95 atoms): 676 s on 8 vCPUs (AMD EPYC 9755).", "r²SCAN+rVV10 single points in our DFT code, with a search for lower electronic states, 3 runs (95 atoms): 201 to 376 s each on 8 vCPUs (AMD EPYC 9755)."]}